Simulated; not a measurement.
{"formula": "Sc2Ni3Zn", "space_group": "P6_3/mmc", "property": "optical response and colour of a metal", "method": {"name": "r²SCAN", "program": "dft", "known_error": "In our tests on 21 metals, its reflectance near 633 nm missed the measured one by 4 percentage points in the median, but by 19 to 28 in copper, TiN and AuAl₂, and in an earlier test by 38 in VN."}, "notes": ["The spectrum is that of independent particles, without local fields or spin–orbit coupling. The free electrons' damping isn't calculated, but taken as 0.1 eV. The transitions between bands are smeared by 0.1 eV, and their lifetimes, which would smooth peaks and dips, are left out.", "A reflectance is a flat surface's at normal incidence, and the colour is that of its mirror reflection in daylight. They and ε are means over polarisations. The film is free-standing and has that mean ε, and the sunlight is AM1.5G. The sphere is far smaller than the wavelength, and a value for a range is a mean over photon energy.", "The lowest plasmon is taken as the first energy at which ε₁ rises through zero with an ε₂ under 2, or under 5 if that zero is sharp. The strongest peak of energy loss can lie far higher. Over 8 eV ε₁ often grazes zero, so the plasmon can be many eV wide, and another zero could have counted. Its energy hasn't been tested against measurement."], "structure": {"cell": {"a": 4.997, "c": 7.797}, "sites": [["Sc", "4f", "1/3", "2/3", 0.0608], ["Ni", "6h", 0.8296, 0.6592, 0.25], ["Zn", "2a", 0, 0, 0]], "relaxed_in": "r²SCAN", "starting_structure": "a calculated one from the Alexandria database"}, "values": {"unscreened_plasma_energy_of_free_electrons_eV": 3.88, "least_unscreened_plasma_energy_over_polarisations_eV": 3.19, "polarisation_of_plasmon_and_onset": "along c", "lowest_plasmon_eV": 13.51, "interband_onset_eV": null, "reflectance_percent": {"450 nm": 56, "550 nm": 63, "633 nm": 69, "650 nm": 69}, "permittivity_at_633_nm": {"ε1": -13, "ε2": 26}, "interband_ε2": {"0.5 eV": 55, "0.75 eV": 47, "1 eV": 44, "1.25 eV": 36, "1.5 eV": 35, "2 eV": 23, "3 eV": 11, "5 eV": 5.9}, "plasmonic_quality_−ε1/ε2_at_633_nm": 0.52, "colour_CIELAB": {"L*": 84, "a*": 2, "b*": 7, "C*": 7}, "sunlight_absorbed_by_an_opaque_piece_percent": 36, "daylight_through_a_10_nm_film_percent": 22, "width_of_hyperbolic_range_eV": 0.0, "absorption_of_a_small_sphere_in_water_um2_per_um3": {"400 to 700 nm": 17, "700 to 1350 nm": 3.9}, "mean_interband_ε2_from_800_to_2500_nm": 42}, "ground_state": {"method": "r²SCAN", "program": "dft", "energy_above_hull_meV_per_atom": 1, "magnetic_order": "none"}, "notes_on_the_results": {"notes": ["The free electrons' plasma energy is 3.88 eV (3.2 across c and 5.0 along c). The plasmon is given for light polarised along c, where the crystal conducts best. That polarisation's ε₁ first rises through zero at 1.41 eV, but with an ε₂ of 21 that is too damped to count as a plasmon. The lowest zero that is sharp, or has little loss, is the plasmon at 13.51 eV.", "For light polarised along c, the ε₂ of the transitions between bands is already over 1 at 0.3 eV, the lowest energy that is looked at, so no onset is given. A clear window, in which it stays under 1 just above the plasmon, is looked for only where the plasmon lies under 5 eV.", "At 633 nm, depending on the polarisation, it reflects 71% across c and 65% along c, a contrast of 6 points.", "The absorption of a small sphere of it in water has no strong, clear peak between 0.5 and 5 eV, but rises to 89 μm² per μm³ by 5 eV. The sphere's plasmon needs ε₁ near −3.5 and a small ε₂.", "From 0.50 eV to 1.39 eV, ε₁ is negative for one polarisation and positive for another, and that is the widest of several such stretches. But to count as hyperbolic it has to be larger in size than ε₂ in both, and no such range is 0.05 eV wide. Within that stretch it comes nearest at 0.68 eV, where ε is 14 + 56i across c and −49 + 46i along c."]}, "run_times": {"this_property": ["r²SCAN single point with independent-particle optics (12 atoms, 486 k-points, 197 bands, k·p interpolation between the k-points): 2.7 min on 4 vCPUs (AMD EPYC)."]}}